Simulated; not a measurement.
{"formula": "BaZr(PO4)2", "space_group": "C2/m", "property": "relaxed structure and formation energy", "method": {"name": "r²SCAN", "program": "our DFT code", "known_error": "On oxides and halides in our tests, it missed measured formation enthalpies by 0.07 eV per atom and volumes by 1% on average. Its competing phases and elements may have used any of our builds. Put on one zero, their energies agreed within 0.13 meV per atom in nine of ten, but about one magnetic run in fifty ended in another state."}, "notes": ["The hull is built from a list of measured and predicted phases of these elements, in the same method. Most of those were relaxed by a learned potential and then loosely by DFT, which in a few left the potential's cell as it was.", "In our tests the cohesive energies of 22 transition metals missed by 0.4 eV per atom on average, and a compound carries its elements' errors in proportion.", "A label such as O1 counts that element's sites, in the structure's order.", "The formation energy is relative to bcc Ba, ω-Zr (lower in r²SCAN than its usual form), black P (measured enthalpies usually start from red P or else from white P, which lies higher) and O₂ molecules.", "The gap in r²SCAN is typically 20 to 30% too narrow, by our tests."], "caution": "Some of these results are doubtful; see the notes after them.", "structure": {"cell": {"a": 8.564, "b": 5.334, "c": 7.911, "beta": 93.41}, "sites": [["Ba", "2a", 0, 0, 0], ["Zr", "2c", 0, 0, 0.5], ["P", "4i", 0.3638, 0, 0.7209], ["O", "4i", 0.2287, 0, 0.5846], ["O", "4i", 0.3125, 0, 0.9003], ["O", "8j", 0.0351, 0.2645, 0.3093]], "relaxed_in": "r²SCAN", "before_relaxation": {"source": "a calculated one from the Materials Project", "space_group": "C2/m", "cell": {"a": 8.594, "b": 5.33, "c": 7.918, "beta": 93.21}, "sites": [["Ba", "2a", 0, 0, 0], ["Zr", "2c", 0, 0, 0.5], ["P", "4i", 0.3626, 0, 0.7213], ["O", "4i", 0.2265, 0, 0.5882], ["O", "4i", 0.3136, 0, 0.9012], ["O", "8j", 0.0375, 0.2651, 0.3106]]}}, "values": {"formation_energy_eV_per_atom": -3.079, "energy_above_hull_meV_per_atom": 0, "cohesive_energy_eV_per_atom": 6.18, "band_gap_eV": 4.97, "gap_is_direct": false, "least_direct_gap_eV": 5.01, "density_g_per_cm3": 3.85, "volume_Å3_per_atom": 15.03, "magnetic_order": "none", "dimensions_of_bonding": 3, "is_polar": false, "nearest_neighbours_Å": {"P–O": 1.51, "Zr–O": 2.03, "Ba–O": 2.82}, "neighbours": {"Ba": "10 O (4 at 2.82, 2 at 2.83 and 4 at 3.19 Å)", "Zr": "6 O (2 at 2.03 and 4 at 2.10 Å) [ZrO₆ octahedron, angles 84 to 96°]", "P": "4 O (1 at 1.51, 1 at 1.53 and 2 at 1.55 Å)", "O1": "1 P at 1.53 Å and 1 Zr at 2.03 Å (P–O–Zr 155°)", "O2": "1 P at 1.51 Å and 3 Ba (1 at 2.83 and 2 at 3.19 Å)", "O3": "1 P at 1.55 Å, 1 Zr at 2.10 Å (P–O–Zr 139°) and 1 Ba at 2.82 Å"}, "shortest_distances_of_other_pairs_Å": {"Ba–Zr": 3.96}, "lowest_mixture_of_other_formulas": [{"formula": "BaZr4(PO4)6", "space_group": "R-3", "share_of_atoms": 0.729, "formation_energy_eV_per_atom": -3.035, "structure_is_from": "the Materials Project"}, {"formula": "Ba3(PO4)2", "space_group": "R-3m", "share_of_atoms": 0.271, "formation_energy_eV_per_atom": -3.151, "structure_is_from": "the Materials Project"}], "energy_above_that_mixture_meV_per_atom": -13}, "repeats": [{"of": "relaxation and ground state", "report": ["VASP relaxed BaZr(PO₄)₂ again in r²SCAN, from our DFT code's structure but with its own starting spins, with VASP's own PAW files and energies of the elements. Our DFT code's values are in brackets.", "It has space group C2/m, with a = 8.563 Å (8.564 Å), b = 5.330 Å (5.334 Å), c = 7.910 Å (7.911 Å), β = 93.43° (93.41°), and no atom shifted by more than 0.002 Å within the cell.", "Formation energy: −3.085 eV per atom (−3.079).", "Volume: 15.02 Å³ per atom (15.03).", "Gap: 4.95 eV (4.97)."], "run_times": {"this_calculation": ["The learned potential PET-OMat, finite-difference Hessian to precondition DFT's relaxation (12 atoms): 10 s on 4 vCPUs (Intel Xeon)."]}}], "notes_on_the_results": {"notes": ["A learned potential took the relaxation's first steps, and DFT finished it. Its relaxation looked for no distortion of lower symmetry, except any that an order of spins or orbitals brings. A separate calculation of its harmonic phonons, in the same method, gave an imaginary mode. That may mean that the crystal would distort at 0 K. These values are for the structure as given.", "Through its 10 O, Ba shares edges with 6 Ba, 2 Zr and 4 P, and corners with 2 P. Through its 6 O, Zr shares edges with 2 Ba, and corners with 6 P. Through its 4 O, P shares edges with 2 Ba, and corners with 1 Ba and 3 Zr.", "Another structure of this formula, one from the Materials Project in space group P-3m1, lies 7 meV per atom above the crystal.", "The relaxed crystal is itself among the listed phases, one from the Materials Project, and the Materials Project or the COD lists a sample in its space group.", "No moments survive from a start with parallel spins.", "The band gap is indirect, from the zone-boundary point k = (0, 0, 0.5) to Γ. The least direct gap lies at the zone-boundary point k = (1, 0, 0). Here k is in the reciprocal axes of the conventional cell."]}, "run_times": {"relaxation_and_ground_state": ["Our DFT code, r²SCAN single point, 2 runs (12 atoms): 17 s (48 k-points, spin-polarised) and 25 s (240 k-points) on 4 vCPUs (AMD EPYC).", "Our DFT code, r²SCAN relaxation (12 atoms, 48 k-points, 6 steps): 15 s on 4 vCPUs (AMD EPYC).", "Our DFT code, r²SCAN single point with band energies (12 atoms, 48 k-points, bands at 106 k-points): 8 s on 16 vCPUs (AMD EPYC).", "Our DFT code, r²SCAN single point with band energies, 2 runs (12 atoms, 48 k-points): 11 s (bands at 11 k-points) and 13 s (bands at 32 k-points) on 4 vCPUs (AMD EPYC).", "Together these used 7.5 vCPU-minutes."]}}